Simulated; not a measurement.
{"formula": "Sr3CaN2Cl2", "space_group": "Cm", "property": "orbital make-up of the electronic states", "method": {"name": "r²SCAN, with Löwdin's projections of the states", "program": "our DFT code", "known_error": "In our tests on 61 crystals, our DFT code and VASP agreed within 0.05 eV on a centre and 1 point on a share nine times in ten, but another choice of orbitals often changes a share by 10 to 60% of itself, and typically moves a centre by 0.1 eV, or by 0.3 for an early metal's d and 0.7 for a metal's p."}, "notes": ["Our DFT code projects the states on free atoms' orbitals, made orthogonal by Löwdin's method, and our own script averages over energy, so counts and shares are approximate.", "A shell's centre is the mean energy of the middle 80% of its filled states, over all its element's atoms, and its marks are the means around their 10% and 90% points. Its count includes its share of the bonds, so a formally empty shell has one too.", "What a shell has below the lowest energy that is counted, as in the 2s bands of N, O and F, is left out, so its count can be short.", "Energies are from the valence-band top, and states are counted down to −12 eV. A shell may have gaps between its marks, so its centre is a mean and needn't be a level. Weight in a distant band can pull a mark far out, and the centre too.", "The shares of the highest filled and the lowest empty state are means over any states that are degenerate with them. Those within 0.3 eV can differ, since a flatter band nearby can outweigh that state.", "The rest of the states lies in shells that aren't named, such as most elements' outer s, or in no orbital, as between the atoms. Most metals' empty p shells aren't projected on, so their neighbours' counts and shares take in part of that weight.", "The empty d shells of Sr and Ca are projected on for the shares, and not for the counts.", "The d shells of Sr and Ca are wide enough to take in part of the neighbours' states, so their weight in the filled states can be too high.", "The remaining notes are on the crystal's structure and ground state.", "The gap in r²SCAN is typically 20 to 30% too narrow, by our tests."], "structure": {"cell": {"a": 14.048, "b": 3.827, "c": 6.634, "beta": 98.98}, "sites": [["Sr", "2a", 0, 0, 0], ["Sr", "2a", 0.1959, 0, 0.7326], ["Sr", "2a", 0.5031, 0, 0.4993], ["Ca", "2a", 0.6852, 0, 0.2241], ["N", "2a", 0.1004, 0, 0.3594], ["N", "2a", 0.5983, 0, 0.8719], ["Cl", "2a", 0.3411, 0, 0.123], ["Cl", "2a", 0.846, 0, 0.6058]], "relaxed_in": "r²SCAN", "starting_structure": "a calculated one from the Materials Project"}, "values": {"filled_shells": {"N 2p": {"electrons_per_atom": 4.9, "centre_eV": -0.37, "lower_mark_eV": -0.9, "upper_mark_eV": -0.1}, "Cl 3p": {"electrons_per_atom": 5.8, "centre_eV": -4.82, "lower_mark_eV": -5.4, "upper_mark_eV": -4.2}}, "shares_within_0.3_eV_of_the_valence_band_top_percent": {"N 2p": 75, "Sr 4d": 15, "Ca 3d": 5, "Cl 3p": 1, "the rest": 4}, "shares_within_0.3_eV_of_the_conduction_band_bottom_percent": {"Sr 4d": 76, "Ca 3d": 18, "N 2p": 1, "Cl 3p": 1, "the rest": 5}, "shares_of_the_highest_filled_state_percent": {"N 2p": 77, "Sr 4d": 17, "Ca 3d": 2, "Cl 3p": 1, "the rest": 3}, "shares_of_the_lowest_empty_state_percent": {"Sr 4d": 77, "Ca 3d": 18, "the rest": 5}}, "ground_state": {"method": "r²SCAN", "program": "our DFT code", "energy_above_hull_meV_per_atom": 13, "magnetic_order": "none"}, "run_times": {"this_property": ["Our DFT code, r²SCAN single point with density of states, 2 runs (8 atoms, 196 k-points, 2,025-point k-mesh for the density of states): 63 to 80 s each on 16 vCPUs (Intel Xeon).", "Of these, the runs added for the analysis of the shells (methods run: r²SCAN) used 21 vCPU-minutes.", "Of these, the runs added for the analysis of the band edges (methods run: r²SCAN) used 17 vCPU-minutes.", "A calculation may also rest on runs that weren't added for it."]}}